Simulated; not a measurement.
{"formula": "NbNiRu", "space_group": "Amm2", "property": "Bader charges", "method": {"name": "r²SCAN, with Bader's analysis of the density", "program": "our DFT code", "known_error": "In our tests on over 100 crystals, our DFT code's and VASP's mean charges of an element differed by 0.01 e in the median, and by about 0.3 e at most, in perchlorates, where our DFT code's match a calculation with all the electrons."}, "notes": ["Sites are numbered by element in the order of the structure's list, and are given only where an element's atoms differ by 0.05 e or more.", "A Bader charge is not an oxidation state: in a salt it's usually smaller, and in an alloy it also counts how the atoms share the space.", "Our own script averages the atoms' charges, and gives any maximum of the density on a bond between two like atoms of a non-metal or metalloid to those atoms.", "Electrons between the atoms, as in an electride, count as an atom's unless the density has a maximum there."], "values": {"mean_charges_e": {"Nb": 1.21, "Ni": -0.45, "Ru": -0.76}, "charges_of_unlike_sites_e": {"Ni1": -0.34, "Ni2": -0.56, "Ru1": -0.67, "Ru2": -0.85}, "mean_basin_volumes_Å3": {"Nb": 12.8, "Ni": 12.5, "Ru": 16.4}}, "structure": {"cell": {"a": 3.648, "b": 3.902, "c": 11.734}, "sites": [["Nb", "2a", 0, 0, 0], ["Nb", "2a", 0, 0, 0.3072], ["Ni", "2a", 0, 0, 0.6481], ["Ni", "2b", 0.5, 0, 0.4883], ["Ru", "2b", 0.5, 0, 0.1518], ["Ru", "2b", 0.5, 0, 0.8208]], "relaxed_in": "r²SCAN", "starting_structure": "a calculated one from the Alexandria database"}, "ground_state": {"method": "r²SCAN", "program": "our DFT code", "energy_above_hull_meV_per_atom": 51, "magnetic_order": "none"}, "run_times": {"this_property": ["Our DFT code, r²SCAN single point with Bader charges (6 atoms, 972 k-points): 78 s on 4 vCPUs (Intel Xeon)."]}}